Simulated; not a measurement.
{"formula": "Fe2GaAl", "space_group": "P4/mmm", "property": "magnetic moments under pressure", "method": {"name": "r²SCAN, from cells of slightly less and more volume with the shape and atoms relaxed, at 0 K", "program": "dft", "known_error": "In our tests of r²SCAN on three strongly magnetic metals, the net moment's fall with pressure was within 12% of the measured one in two of them, but three times too small in YFe₂, and in 29 crystals whose d ln m/d ln V was 1 or more, another meta-GGA found no magnetic order in half, and typically differed by a factor of two in the rest."}, "notes": ["The remaining notes are on the crystal's structure and ground state.", "r²SCAN can give a metal moments that are too large, or that the real one lacks, and can choose the wrong order."], "caution": "The crystal's structure or ground state is in some doubt; see the notes after the results.", "structure": {"cell": {"a": 3.69, "c": 3.754}, "sites": [["Fe", "2e", 0, 0.5, 0.5], ["Ga", "1a", 0, 0, 0], ["Al", "1c", 0.5, 0.5, 0]], "relaxed_in": "r²SCAN", "starting_structure": "a calculated one from the Alexandria database"}, "values": {"log_moment_slope_with_log_volume": 0.8, "hydrostatic_bulk_modulus_GPa": 140}, "ground_state": {"method": "r²SCAN", "program": "dft", "energy_above_hull_meV_per_atom": 0, "magnetic_order": "antiferromagnetic"}, "notes_on_the_results": {"notes": ["With 2% less and more volume (steps of 0.02 in ln V), and the shape and atoms relaxed, in the same magnetic order, the pressure changes by +2.93 and −2.67 GPa, which is a bulk modulus of 140 GPa. Each 1% of volume changes a by 0.30% and c by 0.40%.", "The integral of the spin density's size, which is 1.39 μB per atom, changes by −1.63% when squeezed and by +1.59% when stretched, so d ln m/d ln V is 0.80.", "The remaining notes are on the crystal's structure and ground state.", "The crystal's relaxation moved far from the starting structure."]}, "run_times": {"this_property": ["r²SCAN relaxation in a fixed cell, 5 runs (8 atoms, 968 k-points, spin-polarised, 1 step): 8 to 10 s each on 16 vCPUs (AMD EPYC), summing to 45 s."]}}